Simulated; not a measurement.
{"formula": "PdAuF6", "space_group": "P2_1/c", "property": "Bader charges", "method": {"name": "r²SCAN, with Bader's analysis of the density", "program": "our DFT code", "known_error": "In our tests on over 100 crystals, our DFT code's and VASP's mean charges of an element differed by 0.01 e in the median, and by about 0.3 e at most, in perchlorates, where our DFT code's match a calculation with all the electrons."}, "notes": ["A Bader charge is not an oxidation state: in a salt it's usually smaller, and in an alloy it also counts how the atoms share the space.", "Our own script averages the atoms' charges, and gives any maximum of the density on a bond between two like atoms of a non-metal or metalloid to those atoms.", "The values leave out spin–orbit coupling.", "The remaining notes are on the crystal's structure and ground state.", "With spin–orbit coupling a gap in r²SCAN is usually too narrow, so it needn't be nearer the real one than the gap without.", "r²SCAN can choose the wrong magnetic order, or give one to a crystal that really has none."], "caution": "The crystal's structure or ground state is in some doubt; see the notes after the results.", "values": {"mean_charges_e": {"Pd": 1.86, "Au": 1.38, "F": -0.54}, "mean_basin_volumes_Å3": {"Pd": 10.7, "Au": 18.1, "F": 13.8}}, "structure": {"cell": {"a": 5.004, "b": 5.405, "c": 10.248, "beta": 125.36}, "sites": [["Pd", "2a", 0, 0, 0], ["Au", "2d", 0.5, 0, 0.5], ["F", "4e", 0.0678, 0.0529, 0.2017], ["F", "4e", 0.2451, 0.692, 0.0773], ["F", "4e", 0.4054, 0.176, 0.078]], "relaxed_in": "r²SCAN", "starting_structure": "a calculated one from the Alexandria database"}, "ground_state": {"method": "r²SCAN", "program": "our DFT code", "energy_above_hull_meV_per_atom": 60, "magnetic_order": "antiferromagnetic"}, "notes_on_the_results": {"notes": ["The remaining notes are on the crystal's structure and ground state.", "Another structure of this formula, one built by analogy with a form of AgPdF₆, in space group P-1, lies 6 meV per atom below the crystal.", "Without a U, the gap in r²SCAN of a compound with moments on an open d shell can be several times too narrow."]}, "run_times": {"this_property": ["Our DFT code, r²SCAN single point with Bader charges (16 atoms, 180 k-points, spin-polarised): 43 s on 16 vCPUs (AMD EPYC)."]}}